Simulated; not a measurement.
{"formula": "MgFe2O4", "space_group": "Imma", "property": "the elastic constants, and the bulk, shear and Young's moduli", "method": {"name": "small strains, starting from the crystal as relaxed in AM05", "program": "VASP 6.6.1", "run_in": "AM05", "as_run": ["VASP strained the relaxed crystal, in AM05."], "by_quantity": ["elastic constant C₁₁, elastic constant C₁₂, elastic constant C₁₃, elastic constant C₃₃, elastic constant C₄₄, elastic constant C₆₆: AM05; in the model cell's axes, which needn't be the real crystal's"], "in_general": "The cell is strained slightly along each independent direction, its atoms are relaxed, and the elastic constants are read from the stresses, in the ground state's own method and magnetic order. The moduli are Hill's means for a dense polycrystal at 0 K. They say how a perfect crystal gives at first, and nothing of when it yields or breaks. Our DFT code, VASP or ABINIT gives the forces and stresses, and our own scripts fit the constants to them. Outside our DFT code they also relax the atoms, and they correct VASP's stress for its cutoff.", "caveats": ["The ground state's runs didn't search the filling of the open d or f shell, so a state of lower energy, perhaps with a gap, may have been missed.", "The real crystal is a cubic spinel that is mostly inverse, with Mg and Fe mixed on the octahedral sites. This is an ordered model of the wholly inverse one, in Imma, whose a and b axes lie at 45° to the cube's."]}, "notes": ["VASP strained the relaxed crystal, in AM05."], "values": {"bulk_modulus_in_GPa": 158, "shear_modulus_in_GPa": 70, "Young's_modulus_in_GPa": 183}, "structure": {"cell": {"a": 5.824, "b": 5.957, "c": 8.209}, "sites": [["Mg", "4a", 0, 0, 0], ["Fe", "4c", 0.25, 0.25, 0.25], ["Fe", "4e", 0, 0.25, 0.6218], ["O", "8h", 0, 0.0109, 0.2526], ["O", "8i", 0.2423, 0.25, 0.0163]], "relaxed_in": "AM05", "starting_structure": "a guess, made by putting its elements into the structure of NiFe2O4 from the Materials Project"}, "notes_on_the_results": {"notes": ["Elastic constants in GPa (atoms relaxed under strains of about 2%, x along a and y in the plane of a and b): C₁₁ = 239, C₁₂ = 104, C₁₃ = 100, C₂₂ = 280, C₂₃ = 142, C₃₃ = 226, C₄₄ = 88.6, C₅₅ = 84.3, C₆₆ = 53.8.", "A polycrystal, by Hill's mean: bulk modulus 158 GPa, shear modulus 70.1 GPa, Young's modulus 183 GPa, Poisson's ratio 0.31."]}, "run_times": {"this_calculation": ["The learned potential PET-OMat, finite-difference Hessian to precondition DFT's relaxation, 7 runs (14 atoms): 12 to 14 s each on 4 vCPUs (AMD EPYC), summing to 95 s.", "VASP, AM05 relaxation in a fixed cell for the elastic constants, 7 runs (14 atoms, 10×10×10 k-mesh, spin-polarised): from 39 min (4 steps) to 9.9 h (16 steps) on 16 vCPUs (AMD EPYC), summing to 21 h.", "Together these used 328 vCPU-hours."]}}